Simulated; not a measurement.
{"formula": "Cm2Sb", "space_group": "I4/mmm", "property": "electric field gradients and quadrupole couplings", "method": {"name": "r²SCAN+rVV10", "program": "dft", "known_error": "In our tests on 74 crystals, none a known magnet or with a U, 83 quadrupole couplings lay typically 10% from the measured ones, but small ones can be far off, and in four salts with nearly degenerate d orbitals Fe's Mössbauer splittings were mostly 1.6 to 3 times too large."}, "notes": ["The gradients are for atoms at rest. Vzz is the tensor's principal value of largest size. A coupling is the size of eQVzz/h, for the isotope's tabulated quadrupole moment Q (Stone, IAEA, INDC(NDS)-0833, 2021). A site's number counts its element's sites in the structure's order.", "Spin–orbit coupling is left out, which can move the gradients at and beside Cm and Sb. In our tests it moved some heavy elements' by next to nothing, and Bi's in Bi₂Se₃ by over half.", "The gradients are those of the magnetic state, whose order, uneven filling of the orbitals or slight distortion can give a site a gradient or an asymmetry that the structure's symmetry forbids. Where it makes a site's atoms differ, the largest is given. An NQR line leaves out the hyperfine field of that order, which would split it.", "The remaining notes are on the crystal's structure and ground state.", "Nearly all the compounds of Cm from which the hull is built are copies of like elements' compounds, so a missing competing phase is likelier than usual."], "caution": "Some of these results are doubtful; see the notes after them.", "structure": {"cell": {"a": 4.515, "c": 17.225}, "sites": [["Cm", "4c", 0, 0.5, 0], ["Cm", "4e", 0, 0, 0.1783], ["Sb", "4e", 0, 0, 0.3625]], "relaxed_in": "r²SCAN+rVV10", "starting_structure": "a guess, made by putting other elements into another crystal's structure, with its cell estimated from like compounds, by learned potentials and a fit to DFT's volumes"}, "values": {"sites": {"Cm1": {"Vzz_1e21_V_per_m2": null}, "Cm2": {"Vzz_1e21_V_per_m2": null}, "Sb": {"Vzz_1e21_V_per_m2": -0.49, "asymmetry": 0.0, "Vzz_axis": "along c (towards a neighbouring Cm)", "isotope": "121Sb", "quadrupole_coupling_size_MHz": 6.42, "highest_NQR_line_MHz": 1.93}}}, "ground_state": {"method": "r²SCAN+rVV10", "program": "dft", "energy_above_hull_meV_per_atom": 0, "magnetic_order": "ferromagnetic"}, "notes_on_the_results": {"notes": ["In 10²¹ V/m², Vzz comes out as −19.5 (asymmetry 0.29) at Cm1 and −12.0 (asymmetry 0.00) at Cm2. That isn't given as a value, since the f shell may be partly filled, and this calculation can't be relied on for which of its orbitals are filled.", "By Löwdin's projections, Sb's p orbital along the axis of Vzz holds 1.22 electrons, and the two across it 1.23 each on average. These counts move charge from anions to cations, so they compare only between sites with like neighbours, and to about 0.03 electron. In our tests an imbalance of under 0.2 electron followed the gradient poorly.", "The remaining notes are on the crystal's structure and ground state.", "r²SCAN+rVV10 can choose the wrong magnetic order in a metal."]}, "run_times": {"this_property": ["r²SCAN+rVV10 single point with electric field gradients, 2 runs (6 atoms, spin-polarised): 15 s (1,125 k-points) and 37 s (2,352 k-points) on 16 vCPUs (AMD EPYC).", "r²SCAN+rVV10 single point (6 atoms, 512 k-points, spin-polarised): 40 s on 4 vCPUs (AMD EPYC).", "Together these used 17 vCPU-minutes."]}}